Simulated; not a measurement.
{"formula": "YbPtGe2", "space_group": "Immm", "property": "orbital make-up of the electronic states", "method": {"name": "r²SCAN, with Löwdin's projections of the states", "program": "our DFT code", "known_error": "In our tests on 61 crystals, our DFT code and VASP agreed within 0.05 eV on a centre and 1 point on a share nine times in ten, but another choice of orbitals often changes a share by 10 to 60% of itself, and typically moves a centre by 0.1 eV, or by 0.3 for an early metal's d and 0.7 for a metal's p."}, "notes": ["Our DFT code projects the states on free atoms' orbitals, made orthogonal by Löwdin's method, and our own script averages over energy, so counts and shares are approximate.", "A shell's centre is the mean energy of the middle 80% of its filled states, over all its element's atoms, and its marks are the means around their 10% and 90% points. Its count includes its share of the bonds, so a formally empty shell has one too.", "Energies are from the Fermi level, and states are counted down to −12 eV, or −17 for Yb 5d, Ge 4s and Ge 4p. A shell may have gaps between its marks, so its centre is a mean and needn't be a level. Weight in a distant band can pull a mark far out, and the centre too.", "Densities of states are of both spins, and are converged to about 5%, except beside narrow peaks and in dips. Those at the Fermi level are averaged over about 0.1 eV, so beside a steep edge they take in its tail.", "The rest of the states lies in shells that aren't named, such as most elements' outer s, or in no orbital, as between the atoms. Most metals' empty p shells aren't projected on, so their neighbours' counts and shares take in part of that weight.", "The d shell of Yb is wide enough to take in part of the neighbours' states, so its weight in the filled states and at the Fermi level can be too high.", "These states are calculated without spin–orbit coupling, which would split Pt 5d and Yb 4f.", "The remaining notes are on the crystal's structure and ground state.", "r²SCAN binds trivalent Yb too weakly, by about 0.6 eV for each Yb atom beyond its usual error, and divalent YbCl₂ by 0.4, in our tests against measurement. It also puts Yb's filled 4f levels too high, which narrows the gap of a compound of divalent Yb or closes it."], "values": {"filled_shells": {"Yb 5d": {"electrons_per_atom": 1.9, "centre_eV": -4.22, "lower_mark_eV": -10.2, "upper_mark_eV": -0.6}, "Yb 4f": {"electrons_per_atom": 13.7, "centre_eV": -0.32, "lower_mark_eV": -0.4, "upper_mark_eV": -0.2}, "Pt 5d": {"electrons_per_atom": 8.9, "centre_eV": -4.2, "lower_mark_eV": -6.0, "upper_mark_eV": -2.2}, "Ge 4s": {"electrons_per_atom": 1.3, "centre_eV": -8.94, "lower_mark_eV": -11.3, "upper_mark_eV": -3.0}, "Ge 4p": {"electrons_per_atom": 2.7, "centre_eV": -3.51, "lower_mark_eV": -7.2, "upper_mark_eV": -0.8}}, "states_at_the_fermi_level_per_eV_per_atom": 0.53, "mean_states_per_eV_per_atom_in_ranges_from_the_fermi_level": {"−1.5 to 0 eV": 2.69, "−0.3 to 0 eV": null, "0 to 0.3 eV": 0.42, "0 to 1.5 eV": 0.31}, "shares_at_the_fermi_level_percent": {"Yb 4f": 49, "Ge 4p": 22, "Yb 5d": 14, "Pt 5d": 9, "Ge 4s": 2, "the rest": 4}, "states_at_the_fermi_level_per_eV_per_atom_of_its_element": {"Yb 5d": 0.29, "Yb 4f": 1.05, "Pt 5d": 0.19, "Ge 4s": 0.025, "Ge 4p": 0.23}}, "structure": {"cell": {"a": 4.333, "b": 8.785, "c": 16.215}, "sites": [["Yb", "4g", 0, 0.2419, 0], ["Yb", "4i", 0, 0, 0.2023], ["Pt", "8l", 0, 0.2493, 0.3526], ["Ge", "4i", 0, 0, 0.4251], ["Ge", "4j", 0.5, 0, 0.0746], ["Ge", "8l", 0, 0.3503, 0.1997]], "relaxed_in": "r²SCAN", "starting_structure": "a calculated one from the Materials Project"}, "ground_state": {"method": "r²SCAN", "program": "our DFT code", "energy_above_hull_meV_per_atom": 0, "magnetic_order": "none"}, "notes_on_the_results": {"notes": ["No value is given for the mean density of states from −0.3 to 0 eV, since the k-mesh may be too coarse for it.", "Within 1.5 eV of the Fermi level the density of states, per eV and atom and averaged over about 0.1 eV, is highest (13.81) at −0.30 eV. It stays above half of that from −0.42 to −0.23 eV. Within 1.5 eV of the Fermi level it is lowest (0.23) at +1.45 eV."]}, "run_times": {"this_property": ["Our DFT code, r²SCAN single point with density of states (16 atoms, 9×9×9 k-mesh, 16×16×16 k-mesh for the density of states): 4.0 min on 16 vCPUs (AMD EPYC)."]}}